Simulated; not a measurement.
{"formula": "Y2Ti4Co3N3", "space_group": "C2/c", "property": "relaxed structure and formation energy", "method": {"name": "r²SCAN", "program": "dft", "known_error": "On magnetic metals in our tests, it missed measured formation enthalpies by 0.08 eV per atom and volumes by 2% on average. Its competing phases and elements may have used any of our builds. Put on one zero, their energies agreed within 0.13 meV per atom in nine of ten, but about one magnetic run in fifty ended in another state."}, "notes": ["A learned potential took the relaxation's first steps, and DFT finished it. No distortion of lower symmetry was looked for, except any that an order of spins or orbitals brings, so the crystal may be unstable against one.", "The hull is built from a list of measured and predicted phases of these elements, in the same method. Most of those were relaxed by a learned potential and then loosely by DFT, which in a few left the potential's cell as it was.", "In our tests the cohesive energies of 22 transition metals missed by 0.4 eV per atom on average, and a compound carries its elements' errors in proportion.", "The states at the Fermi level are averaged over about 0.1 eV.", "A label such as Ti1 counts that element's sites, in the structure's order.", "Our list of phases has no other structure of this formula, so none was compared.", "r²SCAN can give a metal moments that are too large, or that the real one lacks, and can choose the wrong order.", "r²SCAN puts the magnetic metals Cr, Fe and Co too low in energy beside many of their compounds, so this crystal's energy above the hull may be too high."], "structure": {"cell": {"a": 9.209, "b": 5.348, "c": 13.293, "beta": 103.7}, "sites": [["Y", "8f", 0.04, 0.0823, 0.8778], ["Ti", "8f", 0.1126, 0.4104, 0.0871], ["Ti", "8f", 0.2237, 0.4189, 0.4127], ["Co", "4e", 0, 0.4201, 0.25], ["Co", "8f", 0.2489, 0.1652, 0.2502], ["N", "4c", 0.25, 0.25, 0], ["N", "8f", 0.0874, 0.2626, 0.4998]], "relaxed_in": "r²SCAN", "before_relaxation": {"source": "a calculated one from the Open Quantum Materials Database", "space_group": "C2/c", "cell": {"a": 9.216, "b": 5.328, "c": 13.097, "beta": 103.79}, "sites": [["Y", "8f", 0.04, 0.0828, 0.8754], ["Ti", "8f", 0.113, 0.4109, 0.0892], ["Ti", "8f", 0.2229, 0.4182, 0.4107], ["Co", "4e", 0, 0.42, 0.25], ["Co", "8f", 0.2486, 0.1628, 0.2502], ["N", "4c", 0.25, 0.25, 0], ["N", "8f", 0.0868, 0.2603, 0.4998]]}}, "values": {"formation_energy_eV_per_atom": -1.045, "energy_above_hull_meV_per_atom": 138, "cohesive_energy_eV_per_atom": 5.67, "band_gap_eV": 0.0, "states_at_fermi_level_per_eV_per_atom": 0.65, "unenhanced_sommerfeld_coefficient_mJ_per_K2_per_mol_of_atoms": 1.53, "density_g_per_cm3": 6.14, "volume_Å3_per_atom": 13.25, "magnetic_order": "antiferromagnetic", "kind_of_order_is_decided_in_this_method": true, "net_moment_μB_per_formula_unit": 0.0, "dimensions_of_bonding": 3, "is_polar": false, "nearest_neighbours_Å": {"Ti–N": 2.07, "Y–N": 2.39, "Ti–Co": 2.59}, "neighbours": {"Y": "3 N (1 at 2.39, 1 at 2.42 and 1 at 2.43 Å), 8 Ti at 3.06 to 3.22 Å, 6 Co at 3.09 to 3.17 Å and 2 Y at 3.30 and 3.61 Å", "Ti1 and Ti2": "3 N at 2.07 to 2.10 Å, 3 Co at 2.59 to 2.62 Å, 5 Ti at 2.88 to 3.11 Å and 4 Y at 3.06 to 3.22 Å", "Co1 and Co2": "4 Ti at 2.59 to 2.62 Å, 4 Co at 2.66 to 2.67 Å and 4 Y at 3.09 to 3.17 Å", "N1 and N2": "4 Ti at 2.07 to 2.10 Å and 2 Y at 2.39 to 2.43 Å [NTi₄Y₂ octahedron, angles 85 to 96°]"}, "lowest_mixture_of_other_formulas": [{"formula": "TiCo", "space_group": "Pm-3m", "share_of_atoms": 0.467, "formation_energy_eV_per_atom": -0.408, "structure_is_from": "the Materials Project"}, {"formula": "YN", "space_group": "Fm-3m", "share_of_atoms": 0.333, "formation_energy_eV_per_atom": -1.959, "structure_is_from": "the Materials Project"}, {"formula": "Ti6N5", "space_group": "C2/m", "share_of_atoms": 0.183, "formation_energy_eV_per_atom": -1.854, "structure_is_from": "Alexandria"}, {"formula": "Co", "share_of_atoms": 0.017}], "energy_above_that_mixture_meV_per_atom": 138}, "notes_on_the_results": {"notes": ["Through its 3 N, Y shares edges with 1 Y and 2 Ti, and corners with 1 Y (Y–N–Y 180°) and 8 Ti. Through its 3 N, each Ti shares edges with 1 Y and 2 Ti, and corners with 4 Y and 5 Ti (Ti–N–Ti 93 to 180°). That count leaves out Co.", "The formation energy is relative to hcp Y (ferromagnetic in r²SCAN, unlike the real metal; the moments lower that metal by about 40 meV per Y atom), ω-Ti (lower in r²SCAN than its usual form), ferromagnetic fcc Co (lower in r²SCAN than its usual form) and N₂ molecules."]}, "run_times": {"relaxation_and_ground_state": ["The learned potential PET-OMat, first guess at the structure, which DFT may not use (24 atoms): 20 s on 4 vCPUs (Intel Xeon).", "r²SCAN single point, 27 runs: from 7 s (24 atoms, 160 k-points, light settings) to 6.4 min (24 atoms, 300 k-points, spin-polarised) on 16 vCPUs, summing to 51 min.", "r²SCAN relaxation, 7 runs (spin-polarised): from 46 s to 5.2 min (both of those: 24 atoms, 144 k-points, 5 steps) on 16 vCPUs, summing to 20 min.", "r²SCAN single point with band energies (24 atoms, 300 k-points, bands at 234 k-points, spin-polarised): 9.2 min on 16 vCPUs (Intel Xeon).", "Together these used 22 vCPU-hours."]}}